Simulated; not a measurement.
{"formula": "CaAu6Zn6", "space_group": "Immm", "property": "optical response and colour of a metal", "method": {"name": "r²SCAN", "program": "dft", "known_error": "In our tests on 21 metals, its reflectance near 633 nm missed the measured one by 4 percentage points in the median, but by 19 to 28 in copper, TiN and AuAl₂, and in an earlier test by 38 in VN."}, "notes": ["The spectrum is that of independent particles, without local fields or spin–orbit coupling. The free electrons' damping isn't calculated, but taken as 0.1 eV. The transitions between bands are smeared by 0.1 eV, and their lifetimes, which would smooth peaks and dips, are left out.", "A reflectance is a flat surface's at normal incidence, and the colour is that of its mirror reflection in daylight. They and ε are means over polarisations. The film is free-standing and has that mean ε, and the sunlight is AM1.5G. The sphere is far smaller than the wavelength, and a value for a range is a mean over photon energy.", "r²SCAN puts the filled d bands of Au too high, so any transitions from them begin too low, in a true metal by some tenths of an eV.", "The lowest plasmon is taken as the first energy at which ε₁ rises through zero with an ε₂ under 2, or under 5 if that zero is sharp. The strongest peak of energy loss can lie far higher. Over 8 eV ε₁ often grazes zero, so the plasmon can be many eV wide, and another zero could have counted. Its energy hasn't been tested against measurement."], "caution": "The crystal's structure or ground state is in some doubt; see the notes after the results.", "values": {"unscreened_plasma_energy_of_free_electrons_eV": 5.89, "least_unscreened_plasma_energy_over_polarisations_eV": 5.5, "polarisation_of_plasmon_and_onset": "along b", "lowest_plasmon_eV": 11.03, "interband_onset_eV": null, "reflectance_percent": {"450 nm": 73, "550 nm": 73, "633 nm": 76, "650 nm": 77}, "permittivity_at_633_nm": {"ε1": -18, "ε2": 16}, "interband_ε2": {"0.5 eV": 121, "0.75 eV": 92, "1 eV": 62, "1.25 eV": 40, "1.5 eV": 26, "2 eV": 16, "3 eV": 6.4, "5 eV": 5.3}, "plasmonic_quality_−ε1/ε2_at_633_nm": 1.1, "colour_CIELAB": {"L*": 89, "a*": 1, "b*": 1, "C*": 1}, "sunlight_absorbed_by_an_opaque_piece_percent": 22, "daylight_through_a_10_nm_film_percent": 24, "width_of_hyperbolic_range_eV": 0.0, "absorption_of_a_small_sphere_in_water_um2_per_um3": {"400 to 700 nm": 15, "700 to 1350 nm": 2.3}, "mean_interband_ε2_from_800_to_2500_nm": 64}, "structure": {"cell": {"a": 5.191, "b": 8.985, "c": 9.297}, "sites": [["Ca", "2a", 0, 0, 0], ["Au", "4g", 0, 0.3366, 0], ["Au", "4i", 0, 0, 0.3429], ["Au", "4j", 0.5, 0, 0.1801], ["Zn", "4h", 0, 0.2622, 0.5], ["Zn", "8k", 0.25, 0.25, 0.25]], "relaxed_in": "r²SCAN", "starting_structure": "a calculated one from the Alexandria database"}, "ground_state": {"method": "r²SCAN", "program": "dft", "energy_above_hull_meV_per_atom": 0, "magnetic_order": "none"}, "notes_on_the_results": {"notes": ["The free electrons' plasma energy is 5.89 eV (5.5 along a, 6.4 along b and 5.7 along c). The plasmon is given for light polarised along b, where the crystal conducts best. That polarisation's ε₁ first rises through zero at 7.78 eV, but with an ε₂ of 2.5 that is too damped to count as a plasmon. With such a loss a zero counts only if its width is under a fifth of its energy, and this one's width is 3.96 eV. The lowest zero that is sharp, or has little loss, is the plasmon at 11.03 eV.", "Up to 8 eV, the mean ε₂ of the transitions between bands has a local peak of 5.4 at 4.3 eV. For light polarised along b, the ε₂ of the transitions between bands is already over 1 at 0.3 eV, the lowest energy that is looked at, so no onset is given. A clear window, in which it stays under 1 just above the plasmon, is looked for only where the plasmon lies under 5 eV.", "At 633 nm, depending on the polarisation, it reflects 76% along a, 77% along b and 74% along c, a contrast of 2 points by the unrounded values.", "Between 0.5 and 5 eV, a small sphere of it in water absorbs with its most prominent peak at 3.72 eV, where its cross-section for each volume is 96 μm² per μm³ and ε is −3.4 + 3.9i for the polarisation that absorbs most. The sphere's plasmon needs ε₁ near −3.5 and a small ε₂.", "From 7.49 eV to 7.87 eV, ε₁ is negative for one polarisation and positive for another. But to count as hyperbolic it has to be larger in size than ε₂ in both, and no such range is 0.05 eV wide. Within that stretch it comes nearest at 7.66 eV, where ε is 0.14 + 2.4i along a, −0.15 + 2.4i along b and −0.09 + 2.7i along c.", "The remaining notes are on the crystal's structure and ground state.", "Learned potentials relaxed some other structures of this formula and put them higher, and DFT didn't calculate them, so one may still be lower."]}, "run_times": {"this_property": ["r²SCAN single point with independent-particle optics (13 atoms, 320 k-points, 80-point k-mesh for the optics, 170 bands, k·p interpolation between the k-points): 1.8 min on 4 vCPUs (Intel Xeon)."]}}